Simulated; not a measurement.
{"material": "amorphous Be₀.₆Ti₀.₄O₁.₄ on GaN", "family": "amorphous insulators on GaN and silicon carbide", "design": {"channel": "GaN", "host": "Be", "guest": "Ti", "share": 0.4, "nitrogen": 0}, "what": "band alignment of amorphous Be₀.₆Ti₀.₄O₁.₄ on GaN(0001)", "method": "The line-up is the mean of 10 stacks in r²SCAN, and the insulator's edges are the median of 6 vibrating cells in dielectric-dependent PBE0. All were quenched with the learned potential PET-MAD. The channel's edges are HSE06's, with spin–orbit coupling. The code is our DFT code, but for the channel's lattice and spin–orbit shift and the permittivity, which are VASP's. The interfaces are abrupt, with no interlayer. A stack has a gap if r²SCAN gives it over 0.3 eV at its one k-point. The others are averaged in, and the barriers are unsound if they are the majority. The optical permittivity is from r²SCAN in VASP.", "check_against_measurements": {"summary": "Barriers for holes were compared with 18 photoemission values from three groups, mostly of simple oxides on GaN. A change of insulator within one group's values was 0.63 eV off, against 1.03 eV for predicting no change, but among the metal oxides alone it was hardly better than predicting no change. Barriers for electrons failed the same check (1.6 eV off, no better than no change), and oxynitrides, the interface's own dipole and the other properties are unchecked.", "properties": {"barrier for holes": {"bar": "missed, with an error in a change of 0.63 eV, where 0.5 was allowed and predicting no change gives 1.03", "least_change_taken_as_resolved": "0.65 eV"}}, "failed": {"barrier for electrons": "an error in a change of 1.63 eV, against a bar of 0.50 and 1.60 for predicting no change"}}, "known_limit": "Against 12 measured cases on GaN and SiC, ten of this method's conduction edges were within about 0.8 eV, as often high as low. MgO's was about 3 eV too low, and that of an oxide of Al and Ti 1.5 eV too high. So a change in the barrier for electrons between insulators was no better than predicting none.", "caveats": ["By our own rule, a cell is partly crystallised if its cations' strongest Bragg peak is over half a perfect crystal's. Glassy ones have 0.15 to 0.4 of it, and some lie between.", "The hybrid's gaps of these glasses can miss those of real films by about 2 eV either way. Silica's is 9.9 eV against a measured 8.9 (Afanas'ev and Stesmans, 2000), and MgO's barriers on GaN are 2.3 eV for holes and 0.1 for electrons, against a measured 1.2 and 2.8 (Supardan and colleagues, 2019)."], "percent_of_stacks_with_a_gap": 100.0, "channel_gap_ev": 3.154, "values": {"electron_barrier_ev": 0.905, "hole_barrier_ev": 1.203, "insulator_gap_ev": 5.262, "density_g_cm3": 2.994, "optical_permittivity": 3.833}, "standard_errors_of_sampling": {"electron_barrier_ev": 0.082, "hole_barrier_ev": 0.092, "insulator_gap_ev": 0.113, "density_g_cm3": 0.051, "optical_permittivity": 0.082}, "partly_crystallised_but_counted_with_the_rest": {"stacks": "0 of 10", "cells_of_the_glass": "0 of 6"}, "definitions": "The barrier for holes is the channel's valence edge less the insulator's, and that for electrons is the insulator's conduction edge less the channel's. By our own rule, the glass's valence edge passes over one filled level for every 20 anions, which in oxides usually puts it 0.2 to 0.7 eV under the highest, and with nitrogen can put it further. Its conduction edge passes over up to as many empty levels that are spread over fewer than ten atoms.", "run_times": ["r²SCAN and HSE06 on the channel's crystal in our DFT code (4 atoms): 11 s on 16 vCPUs (Intel Xeon).", "melt, quench and vibrations of the glass with PET-MAD, 6 runs (120 atoms): 2,439 to 3,404 s each on 4 vCPUs (AMD EPYC).", "r²SCAN relaxation of the glass in our DFT code, 6 runs (120 atoms): 126 to 853 s each on 16 vCPUs (AMD EPYC, Intel Xeon).", "levels of the glass in our DFT code, once with HSE06 and twice with dielectric-dependent PBE0, 6 runs (120 atoms): 189 to 798 s each on 16 vCPUs (AMD EPYC, Intel Xeon).", "melt and quench of the insulator on the channel with PET-MAD, 10 runs (309 atoms): 869 to 2,439 s each on 16 vCPUs (AMD EPYC, Intel Xeon).", "r²SCAN relaxation of the stack in our DFT code, 10 runs (399 atoms): 353 to 809 s each on 16 vCPUs (AMD EPYC, Intel Xeon)."]}